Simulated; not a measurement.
{"fragment": "CHOH", "formula": "CH2O", "covered_by": "CH3*, 6 in the cell, or 5.9 a nm²", "face": "Ru(0001)", "about": "Part of a network of reactions for the thermal atomic layer deposition of Ru on itself. The slab was cut from the crystal at rev-vdW-DF2's lattice (a = 2.711, c = 4.276 Å), and is 6.4 Å thick, with its lowest 50% of atoms held. In rev-vdW-DF2's tests of this slab with Cl, CO and an adatom, a finer k-mesh than the energies' moved an energy of adsorption by up to 0.01 eV (0.5%), a wider cell (where the site was the same) by 0.01 eV (0.6%), and more held layers by 0.07 eV (3.3%), where the percentages are of those energies' mean size.", "method": "Plane-wave PAW DFT in our DFT code. rev-vdW-DF2 made the structures and vibrations, from starts that learned potentials proposed, and r²SCAN+rVV10, optB88-vdW and RPBE are single points on those structures. optB88-vdW is close kin to rev-vdW-DF2, so their agreement shows little. RPBE has no dispersion, so it binds large fragments too weakly, to the slab and to each other. A star marks what is adsorbed. Energies are electronic, with no zero-point energy unless they say so. PET-MAD ran with D3 dispersion. The slab is Ru64, with its lowest 32 atoms held, in a cell of 1.02 nm² by 22.5 Å, with a dipole correction. Its k-mesh is 2×2 shifted for structures and 3×3 shifted for energies, which are extrapolated from a Gaussian smearing of 0.2 eV. Each energy had a search for lower electronic states. rev-vdW-DF2's also tested for a magnet, and the other methods have spin only where it found one. In a bond or a structure the slab's atoms are marked (s) and the layer's (l), and z is from the slab's highest atom under the layer alone. Atoms count as bonded within 1.22 times the sum of their covalent radii plus 0.1 Å, and hollows of different stacking aren't told apart. Wavenumbers are with the slab held still, so by the reduced mass the stretch of a bond to one of its atoms is too low, by up to about half where that atom is much the lighter. The layer is held still too, so the stretch of a heavy atom's bond to one of its light atoms can be several times too low. The layer's copies are spectators, and whatever the equation names is added to them. Every structure has that same count, which stay whole on the slab but are arranged anew, and its energy is taken against the layer alone, as its own search arranged it, which needn't be the lowest way. What is added can squeeze the spectators into the rest of a small cell, which can cost more than on a wide face at this coverage. Only a metal atom that is added, bare or in a complex, may bond to spectators, and not if one of its ligands is their like. Any other bond to one counts as another species, and so as another step. Whether such a layer would form, or last at a process's temperature, isn't tested here.", "the_layer_alone_in_rev-vdW-DF2": {"copies_by_their_bonds": {"C to 3 Ru": 4, "C to 2 Ru": 2}}, "known_errors": ["Against 9 binding energies of H, O and small molecules on Ru, Rh and Ir, derived from measurements, the mean absolute error was 0.33 eV (29% of the mean size) in rev-vdW-DF2, 0.49 (43%) in r²SCAN+rVV10, 0.33 (29%) in optB88-vdW and 0.29 (25%) in RPBE. In rev-vdW-DF2, all of them were too strong. RPBE's error is mostly that of NH₃ and two alkanes, which it binds too weakly or not at all. In rev-vdW-DF2, 7 differences between them of over 0.2 eV (0.61 on average) were 25% off, and 100% had the right sign. So rev-vdW-DF2 missed our pass mark (0.2 eV and 25%, with differences under 50% off and 85% right in sign). Trends between faces are barely tested. No measured case had a halogen, a precursor or a large ligand, or was on Mo or a compound.", "That check is of clean faces. Among spectators only two values were checked, water's binding among O on Ru and CO's barrier to burning among O on Rh (with 0.44 of a layer, against the measured 0.5), and the mean absolute error was 0.18 eV (20% of the mean size) in rev-vdW-DF2, 0.33 (37%) in r²SCAN+rVV10, 0.18 (21%) in optB88-vdW and 0.27 (30%) in RPBE. These are too few for a pass.", "A lower arrangement may exist. A fragment that is no step's reactant has seldom had such a start.", "Of 161 random states and tops on covered faces, a search twice as long from another seed found one lower by over 0.1 eV for 29 (18%), by 1.12 eV at most, and only a higher one for 25. It found one for 1 of the 2 that had none.", "In 14 random cases with no spin in the narrower cells, VASP's r²SCAN+rVV10 gave the saddles' heights over their two ends within 0.008 eV of this program's on average (1.0% of their mean size), and 0.04 eV at worst."], "search": "The learned potential PET-MAD relaxed 72 starts, and then 32 changes to the lowest. Some were set aside, as it broke up (6 starts). Another learned potential relaxed the lowest again. DFT relaxed 5 of the proposed structures.", "reaction": "CH4(g) + H2O(g) → CHOH* + 2 H2(g)", "its_energy_eV": {"covered": {"rev-vdW-DF2": 1.49, "r²SCAN+rVV10": 1.53, "optB88-vdW": 1.44, "RPBE": 2.46, "range": "1.02 eV, 59% of their mean size (0.09 eV without RPBE)", "signs": "agree"}, "clean": {"rev-vdW-DF2": 1.15, "r²SCAN+rVV10": 1.19, "optB88-vdW": 1.17, "RPBE": 1.98}}, "rise_from_the_clean_face_eV": {"rev-vdW-DF2": 0.34, "r²SCAN+rVV10": 0.33, "optB88-vdW": 0.28, "RPBE": 0.48, "range": "0.20 eV, 56% of their mean size (0.06 eV without RPBE)", "signs": "agree"}, "in_rev-vdW-DF2": {"bonded": "C to 2 Ru; O to 1 Ru", "bonded_on_the_clean_face": "C to 2 Ru; O to 1 Ru", "bonds_to_the_slab_Å": {"C1–Ru(s)": [2.04, 2.06], "O3–Ru(s)": [2.23]}, "own_bonds_Å": {"C1–H2": 1.11, "C1–O3": 1.48, "O3–H4": 0.98}, "bader_charge_e": -0.41, "bader_charges_e": {"C1": 0.06, "H2": 0.0, "O3": -1.02, "H4": 0.55}, "work_function_eV": {"the_layer_alone": 3.84, "with_it": 3.77}, "wavenumbers_cm-1": "202 235 333 512 555 561 755 828 1077 1230 2864 3517", "to_the_nearest_spectators_Å": ["H4–H(l) 2.15", "H2–H(l) 2.44", "C1–C(l) 2.73"], "structure_Å": "C1 0.00 0.00 1.61; H2 0.03 -0.63 2.52; O3 -0.09 1.40 2.08; H4 0.72 1.65 2.56; Ru(s) -1.39 -0.35 0.16; Ru(s) 1.40 -0.32 0.14; Ru(s) 0.02 2.03 -0.06; H(l) 0.42 3.78 2.53; H(l) -0.38 -3.00 2.11; C(l) -2.69 -0.32 1.91"}, "doubts": ["Some of these results are doubtful; see the notes after them."], "notes_on_the_results": {"doubts": ["In rev-vdW-DF2 2 of 5 starts of CHOH* didn't stay as they were. The lowest of those became COH* + H*, 0.80 eV below the given state, which may be short-lived.", "In rev-vdW-DF2 1 of 4 starts of CHOH* on the clean face didn't stay as they were. The lowest of those became COH* + H*, 0.90 eV below the given state, which may be short-lived."]}, "run_times": ["a search for a fragment's layers with the learned potential PET-MAD (120 atoms): 2,572 s on 16 vCPUs (AMD EPYC).", "anneals by molecular dynamics, and relaxations with a learned potential, and not DFT (88 atoms): 100 s on one shared H100.", "relaxations with a learned potential, and not DFT, 2 runs (88 to 92 atoms): 2 to 3 s each on one shared H100.", "rev-vdW-DF2 relaxation of a slab in our DFT code, 9 runs (88 to 92 atoms): 51 to 742 s each on 16 vCPUs (AMD EPYC, Intel Xeon).", "rev-vdW-DF2 single point on a slab in our DFT code, with a search for lower electronic states, 3 runs (88 to 92 atoms): 33 to 326 s each on 16 vCPUs (AMD EPYC).", "a search for a fragment's poses with the learned potential PET-MAD (68 atoms): 105 s on 16 vCPUs (AMD EPYC).", "a search for a fragment's poses among spectators with the learned potential PET-MAD (92 atoms): 373 s on 16 vCPUs (Intel Xeon).", "r²SCAN+rVV10 single point on a slab in our DFT code, with a search for lower electronic states, 2 runs (88 to 92 atoms): 124 to 792 s each on 16 vCPUs (AMD EPYC, Intel Xeon).", "optB88-vdW single point on a slab in our DFT code, with a search for lower electronic states, 2 runs (88 to 92 atoms): 43 to 97 s each on 16 vCPUs (AMD EPYC, Intel Xeon).", "RPBE single point on a slab in our DFT code, with a search for lower electronic states, 2 runs (88 to 92 atoms): 45 to 53 s each on 16 vCPUs (AMD EPYC, Intel Xeon).", "rev-vdW-DF2 force constants of an adsorbate by finite differences in our DFT code (92 atoms): 425 s on 16 vCPUs (Intel Xeon)."]}